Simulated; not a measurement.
{"formula": "IrPd3", "space_group": "I4/mmm", "property": "electric field gradients and quadrupole couplings", "method": {"name": "r²SCAN", "program": "our DFT code", "known_error": "These runs use's own PAW data, which differ from the ground state's."}, "notes": ["The gradients are for atoms at rest. Vzz is the tensor's principal value of largest size. A coupling is the size of eQVzz/h, for the isotope's tabulated quadrupole moment Q (Stone, IAEA, INDC(NDS)-0833, 2021). A site's number counts its element's sites in the structure's order.", "Spin–orbit coupling is left out, which can move the gradients at and beside Ir. In our tests it moved some heavy elements' by next to nothing, and Bi's in Bi₂Se₃ by over half."], "caution": "Some of these results are doubtful; see the notes after them.", "values": {"sites": {"Ir": {"Vzz_1e21_V_per_m2": 5.88, "asymmetry": 0.0, "Vzz_axis": "along c", "isotope": "191Ir", "quadrupole_coupling_size_MHz": 116, "highest_NQR_line_MHz": 58.0}, "Pd1": {"Vzz_1e21_V_per_m2": -1.13, "asymmetry": 0.0, "isotope": "105Pd", "quadrupole_coupling_size_MHz": 18.0, "highest_NQR_line_MHz": 5.41}, "Pd2": {"Vzz_1e21_V_per_m2": 2.55, "asymmetry": 0.0, "isotope": "105Pd", "quadrupole_coupling_size_MHz": 40.6, "highest_NQR_line_MHz": 12.2}}}, "structure": {"cell": {"a": 3.906, "c": 7.675}, "sites": [["Ir", "2a", 0, 0, 0], ["Pd", "2b", 0, 0, 0.5], ["Pd", "4d", 0, 0.5, 0.25]], "relaxed_in": "r²SCAN", "starting_structure": "a calculated one from the Materials Project"}, "ground_state": {"method": "r²SCAN", "program": "our DFT code", "energy_above_hull_meV_per_atom": 153, "magnetic_order": "none"}, "notes_on_the_results": {"notes": ["By Löwdin's projections in our DFT code, Ir's d orbitals hold 7.92 electrons, and dxy + dx²−y² − (dxz + dyz)/2 − dz² is +0.11, with z along the axis of Vzz. These counts move charge from anions to cations, so they compare only between sites with like neighbours, and to about 0.03 electron. A positive imbalance makes Vzz more positive, but uneven p orbitals, which aren't counted, often outweigh it.", "The gradient at Pd1 and Pd2 is what is left of large parts that cancel. In our repeats of gradients over 0.3 × 10²¹ V/m² that passed our other checks, our DFT code's and VASP's sizes differed by over a quarter at 3 of 36 sites of Pd.", "The gradient at Ir is less sure than the known error says.", "At Pd1 and Pd2, a coarser mesh of k-points may change the gradient by up to a quarter, or by 0.04 × 10²¹ V/m² where it is small.", "The remaining notes are on the crystal's structure and ground state.", "Learned potentials relaxed some other structures of this formula and put them higher, and DFT didn't calculate them, so one may still be lower."]}, "run_times": {"this_property": ["Our DFT code, r²SCAN single point with electric field gradients (4 atoms, 18,000 k-points): 46 s on 4 vCPUs (Intel Xeon).", "Our DFT code, r²SCAN single point with electric field gradients on a coarser k-mesh as a check (4 atoms, 6,615 k-points): 31 s on 4 vCPUs (Intel Xeon).", "Our DFT code, r²SCAN single point (4 atoms, 3,456 k-points): 41 s on 4 vCPUs (Intel Xeon).", "Together these used 7.9 vCPU-minutes."]}}